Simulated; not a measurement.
{"formula": "AgZn6Ga12", "space_group": "R-3", "property": "Bader charges", "method": {"name": "r²SCAN, with Bader's analysis of the density", "program": "our DFT code", "known_error": "In our tests on over 100 crystals, our DFT code's and VASP's mean charges of an element differed by 0.01 e in the median, and by about 0.3 e at most, in perchlorates, where our DFT code's match a calculation with all the electrons."}, "notes": ["Sites are numbered by element in the order of the structure's list, and are given only where an element's atoms differ by 0.05 e or more.", "A Bader charge is not an oxidation state: in a salt it's usually smaller, and in an alloy it also counts how the atoms share the space.", "Our own script averages the atoms' charges, and gives any maximum of the density on a bond between two like atoms of a non-metal or metalloid to those atoms.", "Electrons between the atoms, as in an electride, count as an atom's unless the density has a maximum there."], "values": {"mean_charges_e": {"Ag": -0.31, "Zn": 0.05, "Ga": 0.0}, "charges_of_unlike_sites_e": {"Ga1": -0.04, "Ga2": 0.04}, "mean_basin_volumes_Å3": {"Ag": 20.9, "Zn": 15.9, "Ga": 18.2}}, "structure": {"cell": {"a": 10.783, "c": 9.988}, "sites": [["Ag", "3a", 0, 0, 0], ["Zn", "18f", 0.0317, 0.1553, 0.6916], ["Ga", "18f", 0.0578, 0.2663, 0.4341], ["Ga", "18f", 0.071, 0.4684, 0.5986]], "relaxed_in": "r²SCAN", "starting_structure": "a calculated one from the Alexandria database"}, "ground_state": {"method": "r²SCAN", "program": "our DFT code", "energy_above_hull_meV_per_atom": 76, "magnetic_order": "none"}, "run_times": {"this_property": ["Our DFT code, r²SCAN single point with Bader charges (19 atoms, 275 k-points): 25 s on 16 vCPUs (Intel Xeon)."]}}